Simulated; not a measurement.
{"material": "amorphous Ge₄₆Se₅₄", "nominal_atomic_percent": {"Ge": 46.0, "Se": 54.0}, "how_its_cells_were_made": "A learned potential (a NEP) cooled 6 melts of about 100 atoms (starting temperature 1200 K) at 0.7 K/ps, under 0.3 GPa, and another, PET-MAD, annealed them. VASP, in r²SCAN+rVV10 without spin, then relaxed each glass's atoms and volume at 0 K. The melts were cooled under a load, which was chosen to bring six trial glasses near their measured densities. So fast a quench leaves more disorder than a real glass has, and the composition may really crystallise or unmix.", "cell": "Number 6 of 6. One cell's values scatter about the glass's.", "atoms_in_the_cell": {"Ge": 46, "Se": 54}, "structure": {"method": "A learned potential's quench, last relaxed in r²SCAN+rVV10 by our DFT code.", "cubic_cell_side_angstrom": 13.92, "positions_angstrom": {"Ge": [[8.76, 3.93, 1.85], [1.84, 0.12, 2.86], [4.63, 0.45, 13.18], [9.95, 10.64, 4.55], [7.15, 9.27, 0.22], [5.02, 11.19, 11.67], [2.45, 5.32, 13.63], [10.8, 0.34, 0.82], [4.77, 10.51, 0.22], [6.3, 11.92, 4.35], [12.35, 5.09, 7.67], [4.72, 3.87, 6.32], [9.63, 9.61, 0.49], [1.98, 11.02, 0.57], [10.72, 2.45, 2.21], [3.38, 8.97, 5.71], [8.91, 3.26, 5.16], [1.65, 10.58, 3.03], [12.44, 12.29, 12.15], [4.44, 3.66, 9.76], [0.46, 3.35, 2.37], [7.67, 1.88, 6.93], [8.8, 6.47, 2.24], [11.03, 1.75, 8.69], [11.59, 4.93, 11.47], [1.74, 10.67, 10.61], [3.55, 2.14, 0.67], [8.62, 10.34, 10.93], [7.96, 0.38, 3.76], [13.83, 9.63, 4.56], [6.97, 9.8, 7.29], [8.2, 8.94, 5.07], [13.65, 13.62, 9.17], [10.68, 10.41, 12.32], [1.05, 7.21, 1.95], [1.08, 6.21, 5.29], [3.33, 7.12, 10.56], [6.38, 3.68, 12.81], [3.65, 1.56, 6.18], [8.47, 6.47, 12.27], [10.65, 7.78, 9.46], [11.82, 2.17, 11.09], [3.95, 13.5, 9.05], [4.58, 6.96, 6.6], [0.85, 8.1, 12.62], [10.04, 11.36, 2.18]], "Se": [[3.35, 13.13, 11.62], [3.74, 1.55, 2.93], [12.15, 11.03, 5.54], [13.65, 4.27, 5.91], [7.14, 8.58, 11.63], [2.91, 1.86, 8.63], [13.18, 7.41, 3.8], [13.36, 4.69, 9.75], [8.58, 12.29, 5.65], [1.28, 2.86, 0.15], [4.92, 4.08, 0.71], [1.29, 13.38, 0.66], [3.23, 8.75, 3.34], [6.32, 7.52, 8.02], [5.9, 1.71, 11.56], [13.8, 6.13, 13.55], [8.89, 6.66, 4.59], [10.58, 0.21, 12.34], [11.86, 7.41, 7.44], [0.11, 1.18, 11.0], [4.02, 10.05, 9.82], [9.47, 5.77, 9.97], [12.23, 4.25, 2.02], [0.91, 8.18, 10.22], [6.3, 5.49, 11.38], [4.81, 10.82, 6.27], [3.23, 7.99, 12.97], [2.46, 4.7, 11.25], [1.97, 5.02, 3.15], [5.37, 12.83, 0.9], [1.66, 12.33, 8.52], [6.93, 9.82, 3.22], [3.24, 5.27, 7.75], [2.26, 12.39, 4.47], [8.87, 0.71, 8.67], [12.76, 0.84, 7.3], [7.11, 12.18, 10.85], [11.56, 8.25, 11.61], [10.38, 3.75, 7.54], [6.64, 3.88, 7.81], [1.19, 9.32, 6.59], [8.66, 13.26, 1.39], [7.11, 2.86, 3.16], [5.82, 0.4, 6.45], [8.63, 3.31, 13.47], [12.05, 12.0, 9.72], [13.77, 9.78, 0.03], [0.1, 1.48, 3.75], [9.39, 9.64, 8.73], [6.78, 7.03, 1.1], [5.12, 5.61, 4.7], [10.36, 1.3, 4.29], [12.14, 12.51, 1.74], [10.64, 7.58, 1.22]]}}, "density": {"method": "The volume that VASP's r²SCAN+rVV10 gave after the learned potential's quench.", "known_error": "It was about 4% under the measured density in 32 chalcogenide glasses and films.", "g_per_cm3": 4.68}, "thermal_conductivity": {"method": "Calculated by the harmonic theory of Allen and Feldman, in r²SCAN+rVV10 without spin, by our plane-wave PAW DFT code. That relaxed the cell's atoms again at its volume, to 0.003 eV/Å, and found its force constants by perturbation theory, at 300 eV and Γ. They were interpolated to 4×4×4 wavevectors, with the long-ranged forces of the Born charges. A mode's diffusivity sums its couplings to the others by the heat flux, and we gave that sum's delta function a Gaussian's standard deviation of 0.41 meV, which is four spacings of the lower half of the modes. The modes have Bose–Einstein statistics, and the structure is frozen at every temperature. Anharmonicity, the long free paths of sound waves, any electrons' heat and a film's interfaces are left out.", "known_error": "It usually reads low, and it failed its check on changes. For about 35 chalcogenide glasses and films at room temperature, it gave a median of about 0.75 of the measured value, and 0.6 to 1.15 for eight in ten. Most bulk selenides read about 0.7, as did Ge₂Sb₂Te₅, the best-measured film, while one laboratory's films and two Te-rich glasses mostly read high. It followed the changes among bulk Ge–Ga–Se glasses, but among like tellurides it did worse than assuming none. Other temperatures are unchecked, and many such glasses soften or crystallise below 600 K.", "at_300_k_w_per_m_k": 0.198, "along_x_y_and_z_at_300_k_w_per_m_k": [0.183, 0.248, 0.162], "by_temperature_w_per_m_k": {"100 K": 0.175, "150 K": 0.188, "200 K": 0.193, "250 K": 0.196, "300 K": 0.198, "400 K": 0.199, "500 K": 0.2, "600 K": 0.201}}, "dielectric_response": {"method": "Perturbation theory in r²SCAN+rVV10 by our DFT code, on one shifted k-point, with the ions' part from the harmonic modes at Γ. One soft mode can dominate that part in a cell.", "known_error": "These weren't checked against measurements, and defect levels in a quenched cell's gap can inflate them. In 99 chalcogenide cells the electronic constant was a median 6% above that of a method in VASP, and the static one 9%. In this cell, the program warned that the k-points may be too few for this response.", "electronic_dielectric_constant": 9.79, "static_dielectric_constant": 18.7, "mean_born_charges_e": {"Ge": 2.14, "Se": -1.82}}, "run_times": ["r²SCAN+rVV10 relaxation, perturbation theory with a field and Allen–Feldman sums in our DFT code (100 atoms): 966 s on 16 vCPUs (AMD EPYC)."]}